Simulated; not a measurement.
{"formula": "YVO4", "space_group": "I4_1/amd", "property": "the electronic and static permittivities, Born charges and optical vibrations at Γ", "method": {"name": "a repeat of the dielectric response, starting from the crystal as relaxed in r²SCAN", "program": "VASP 6.6.1", "run_in": "r²SCAN", "the_first_calculation_was_run_in": "r²SCAN", "as_run": ["VASP calculated the response to a field from finite fields, and the vibrations at Γ from displacements in r²SCAN, for the crystal as our DFT code relaxed it."], "by_quantity": ["birefringence: r²SCAN, of the electrons alone, at long wavelengths; in size", "refractive index: r²SCAN, of the electrons alone, at long wavelengths"], "the_first_calculation_in_general": "Perturbation theory gives the electronic permittivity and, except in most magnets, the Born charges. Where it can't take the ground state's functional, another stands in. Harmonic vibrations give the ions' part. Against measurements, r²SCAN's electronic permittivity was typically 5% off (HSE06's 2%), at worst 31% high or 66% low, and the top frequency 3%. Across 120 crystals, r²SCAN's static permittivity was typically 4% off below 20, and 21% above. Our DFT code gives the electrons' response and force constants. A repeat uses VASP. Our own scripts take slopes where runs give only forces or Berry phases, impose symmetry and sum rules, find the modes, and apply Gonze and Lee's formulas.", "caveats": ["VASP's response to a field is on a fixed k-mesh, and unlike our DFT code's has no test of its own error."]}, "notes": ["VASP calculated the response to a field from finite fields, and the vibrations at Γ from displacements in r²SCAN, for the crystal as our DFT code relaxed it.", "VASP's response to a field is on a fixed k-mesh, and unlike our DFT code's has no test of its own error. We set its finite fields up to 2.5 times as strong as those from which VASP warns of tunnelling."], "structure": {"origin_choice": 2, "cell": {"a": 7.129, "c": 6.284}, "sites": [["Y", "4a", 0, 0.75, 0.125], ["V", "4b", 0, 0.25, 0.375], ["O", "16h", 0, 0.066, 0.2014]], "relaxed_in": "r²SCAN", "starting_structure": "a measured one from the Crystallography Open Database"}, "values": {"electronic_permittivity": 3.95, "static_permittivity": 11.1, "refractive_index": 1.989, "birefringence": 0.188, "lowest_optical_vibration_at_Γ_in_cm⁻¹": 93, "highest_vibration_at_Γ_without_the_longitudinal_shift_in_cm⁻¹": 915, "highest_vibration_at_Γ_with_the_longitudinal_shift_in_cm⁻¹": 969}, "notes_on_the_results": {"notes": ["Electronic permittivity ε∞, with the ions held: 3.70 in the plane of a and b and 4.46 along c, with a mean of 3.95. Well below the gap and above the vibrations, the mean gives a refractive index of 1.989, and the birefringence is 0.188, with the higher index for a field along c.", "Born charges in e, as means over directions: Y +4.37, V +3.81 (principal values +3.37, +3.37 and +4.68), O −2.04 (principal values −3.86, −1.46 and −0.81).", "Static permittivity, with the ions free and the cell held: 9.27 in the plane of a and b and 14.7 along c, with a mean of 11.1. Of the 7.14 that the ions add to the mean, 2.91 comes from the vibration at 233 cm⁻¹ (kinetic energy 52% Y and 42% O), 1.90 from that at 197 cm⁻¹ (38% Y, 38% O and 23% V) and 0.93 from that at 795 cm⁻¹ (68% O and 32% V). The polar vibrations' mean frequency, weighted by what each adds and taken over inverse squares, is 246 cm⁻¹.", "Optical vibrations at Γ, without the longitudinal shift, run from 93 to 915 cm⁻¹, and number 33. The lowest one's kinetic energy is 100% O, and the highest one's 100% O. With the field that a long polar wave brings, the highest frequency in any direction is 969 cm⁻¹, and that vibration's kinetic energy is 66% O and 33% V."]}, "run_times": {"this_calculation": ["VASP, r²SCAN finite-field permittivity and Born charges with their ground state (12 atoms, 4×4×4 k-mesh): 53 min on 16 vCPUs (AMD EPYC).", "VASP, r²SCAN forces in one displaced cell for Γ phonons, 8 runs (12 atoms, 4×4×4 k-mesh): 70 s to 1.8 min each on 16 vCPUs, summing to 13 min.", "Together these used 17 vCPU-hours."]}}